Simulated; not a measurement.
{"formula": "GdVO4", "space_group": "I4_1/a", "property": "phonon spectrum", "method": {"name": "harmonic phonons by finite displacements in r²SCAN", "program": "The DFT code for the forces and phonopy 4.13 for the interpolation, with our own scripts for the force constants and sums", "known_error": "In our tests of r²SCAN on magnetic insulators, mostly with a U, the highest optical frequency at Γ, without any longitudinal shift, was typically 1% from the measured one and at worst 35% (17 crystals), and the entropy, which lacks the spins' part, up to 22% too low (4)."}, "notes": ["The force constants are from frozen waves at 10 distinct wavevectors, on a superlattice that is at least 14 Å across.", "The LO–TO splitting is from Born charges and ε∞ found by perturbation theory with PBEsol+U, on the crystal as relaxed in PBEsol+U, with a U of 2.4 eV on V, so the longitudinal modes and the highest frequency are less sure than the rest.", "The optical frequencies at Γ are without the shift of the longitudinal modes.", "The sums over the modes are given whether or not the crystal survives to each temperature, and leave out anharmonicity, thermal expansion and the spins' part.", "An instability between the calculated wavevectors could be missed, as could a weak one to a uniform strain.", "The Debye temperature is that of a Debye spectrum with the same mean frequency, and can lie far from the usual one, which rests on the sound waves.", "The dispersion's lines are in the reciprocal axes of the conventional cell, and run from Γ up to the wave that doubles the primitive cell. At ζ = 0 the longitudinal modes have their shift for that direction.", "Wavevectors q are in the reciprocal axes of the conventional cell.", "The remaining notes are on the crystal's structure and ground state.", "In a wide-gap oxide of Ti, V, Nb, Ta, Mo or W, the gap in r²SCAN is typically 0 to 15% below the measured edge of absorption, by our tests.", "r²SCAN can choose the wrong magnetic order, or give one to a crystal that really has none."], "structure": {"origin_choice": 2, "cell": {"a": 5.071, "c": 11.374}, "sites": [["Gd", "4a", 0, 0.25, 0.125], ["V", "4b", 0, 0.25, 0.625], ["O", "16f", 0.1409, 0.0016, 0.2952]], "relaxed_in": "r²SCAN", "starting_structure": "a guess, made by putting other elements into another crystal's structure, and relaxing or resizing it with learned potentials"}, "values": {"has_imaginary_modes": false, "highest_frequency_cm-1": 911, "optical_frequencies_at_gamma_cm-1": [114, 114, 139, 153, 153, 174, 180, 192, 192, 215, 215, 237, 277, 305, 307, 307, 347, 360, 360, 366, 411, 428, 428, 465, 485, 737, 748, 748, 753, 753, 810, 832, 847], "highest_longitudinal_frequency_at_gamma_cm-1": 905, "frequencies_at_zone_boundary_cm-1": {"q = (0, 0, 1)": [75, 75, 90, 90, 140, 140, 154, 154, 172, 172, 175, 175, 221, 221, 255, 255, 282, 282, 360, 360, 376, 376, 397, 397, 433, 433, 461, 461, 733, 733, 768, 768, 832, 832, 856, 856], "q = (1/2, 0, 1/2)": [86, 98, 104, 114, 126, 153, 157, 161, 176, 179, 198, 211, 225, 235, 247, 270, 272, 307, 318, 342, 373, 378, 382, 392, 425, 444, 445, 465, 730, 733, 761, 764, 804, 840, 843, 907], "q = (1/2, 1/2, 0)": [89, 89, 101, 101, 130, 130, 163, 163, 205, 205, 209, 209, 218, 218, 250, 250, 286, 286, 324, 324, 367, 367, 413, 413, 415, 415, 459, 459, 745, 745, 770, 770, 830, 830, 848, 848]}, "dispersion_cm-1": {"(ζ, 0, 0)": {"ζ = 0": [0, 0, 0, 114, 114, 139, 153, 174, 179, 182, 192, 192, 215, 237, 263, 277, 305, 307, 307, 347, 360, 366, 381, 411, 428, 428, 465, 485, 737, 748, 753, 753, 810, 832, 847, 905], "ζ = 1/2": [90, 91, 113, 115, 119, 149, 162, 166, 168, 176, 206, 217, 223, 224, 248, 273, 274, 296, 334, 339, 361, 384, 386, 399, 423, 437, 447, 462, 723, 737, 761, 773, 800, 840, 844, 907], "ζ = 1": [75, 75, 90, 90, 140, 140, 154, 154, 172, 172, 175, 175, 221, 221, 255, 255, 282, 282, 360, 360, 376, 376, 397, 397, 433, 433, 461, 461, 733, 733, 768, 768, 832, 832, 856, 856]}, "(ζ, ζ, 0)": {"ζ = 0": [0, 0, 0, 114, 114, 139, 153, 174, 179, 182, 192, 192, 215, 237, 263, 277, 305, 307, 307, 347, 360, 366, 381, 411, 428, 428, 465, 485, 737, 748, 753, 753, 810, 832, 847, 905], "ζ = 1/4": [62, 72, 108, 119, 122, 130, 169, 170, 178, 183, 198, 208, 228, 250, 255, 257, 276, 298, 320, 332, 354, 376, 399, 404, 413, 437, 442, 478, 744, 749, 756, 774, 787, 840, 843, 902], "ζ = 1/2": [89, 89, 101, 101, 130, 130, 163, 163, 205, 205, 209, 209, 218, 218, 250, 250, 286, 286, 324, 324, 367, 367, 413, 413, 415, 415, 459, 459, 745, 745, 770, 770, 830, 830, 848, 848]}, "(0, 0, ζ)": {"ζ = 0": [0, 0, 0, 114, 114, 139, 153, 153, 179, 192, 192, 208, 215, 215, 237, 305, 307, 307, 313, 347, 360, 360, 366, 411, 428, 428, 478, 485, 748, 748, 753, 753, 810, 832, 847, 868], "ζ = 1/2": [44, 44, 82, 106, 106, 146, 154, 154, 177, 180, 180, 193, 220, 220, 242, 285, 293, 293, 331, 366, 370, 370, 375, 404, 430, 430, 471, 474, 738, 738, 763, 763, 818, 839, 843, 871], "ζ = 1": [75, 75, 90, 90, 140, 140, 154, 154, 172, 172, 175, 175, 221, 221, 255, 255, 282, 282, 360, 360, 376, 376, 397, 397, 433, 433, 461, 461, 733, 733, 768, 768, 832, 832, 856, 856]}}, "density_of_states": {"bin_width_cm-1": 50, "percent_of_modes": [0, 6, 10, 14, 10, 9, 6, 9, 10, 4, 0, 0, 0, 0, 5, 7, 8, 2, 1]}, "mean_frequency_cm-1": 379, "mean_frequency_by_element_cm-1": {"Gd": 128, "V": 408, "O": 434}, "debye_temperature_of_the_mean_frequency_K": 726, "widest_gap_cm-1": 236, "branch_groups": [{"branches": 28, "range_cm-1": [0, 485], "kinetic_energy_percent": {"O": 64, "Gd": 21, "V": 14}}, {"branches": 8, "range_cm-1": [721, 911], "kinetic_energy_percent": {"O": 75, "V": 25}}], "zero_point_energy_meV_per_atom": 70.4, "vibrational_free_energy_meV_per_atom": {"50 K": 70, "100 K": 69, "200 K": 59, "298 K": 43, "600 K": -43, "1000 K": -212}, "vibrational_entropy_J_per_K_mol_atoms": {"50 K": 1.2, "100 K": 4.9, "200 K": 12.9, "298 K": 19.6, "600 K": 34.2, "1000 K": 46.3}, "isochoric_heat_capacity_J_per_K_mol_atoms": {"50 K": 2.9, "100 K": 8.2, "200 K": 15.0, "298 K": 18.6, "600 K": 22.8, "1000 K": 24.1}, "isochoric_specific_heat_at_298_K_J_per_g_K": 0.41, "mean_on_site_force_constant_N_per_m": {"Gd": 186, "V": 728, "O": 229}, "rms_displacement_along_one_axis_at_298_K_Å": {"Gd": 0.067, "V": 0.064, "O": 0.085}, "rms_displacement_along_one_axis_at_0_K_Å": {"Gd": 0.031, "V": 0.037, "O": 0.058}, "rms_displacement_by_axis_at_298_K_Å": {"Gd": {"c": 0.064, "perpendicular to c": 0.069}, "V": {"c": 0.07, "perpendicular to c": 0.06}, "O": {"c": 0.085, "perpendicular to c": 0.085}}}, "measured": ["Measured on GdVO4 (zircon type, I41/amd): heat capacity 136.27 J/(mol K) (single crystal, 330 K, Nd-doped).", "Measured: highest zone-centre phonon 830 cm⁻¹ (Raman)."], "ground_state": {"method": "r²SCAN", "program": "dft", "energy_above_hull_meV_per_atom": 22, "magnetic_order": "antiferromagnetic"}, "notes_on_the_results": {"notes": ["The zone's boundary is listed only where a wave doubles the cell. The softest mode there has 73% of its kinetic energy on Gd, 14% on O and 13% on V, and moves the atoms mostly perpendicular to c. Gd moves furthest.", "The forces are those of its calculated antiferromagnetic order at 0 K.", "The remaining notes are on the crystal's structure and ground state.", "The crystal lies 22 meV per atom above another structure of this formula, a measured one (COD 1527824) in space group I4_1/amd."]}, "run_times": {"this_property": ["r²SCAN single point (12 atoms, 128 k-points, spin-polarised): 28 s on 4 vCPUs (AMD EPYC).", "r²SCAN single point, 15 runs (spin-polarised): from 14 s (12 atoms, 128 k-points) to 88 s (24 atoms, 64 k-points) on 16 vCPUs (AMD EPYC), summing to 7.2 min.", "r²SCAN single point, 82 runs (spin-polarised): from 29 s (24 atoms, 64 k-points) to 3.2 min (48 atoms, 32 k-points) on 16 vCPUs, summing to 2.0 h.", "PBEsol+U single point, 2 runs (12 atoms, spin-polarised): 12 s (75 k-points) and 23 s (256 k-points) on 4 vCPUs (AMD EPYC).", "PBEsol+U relaxation (12 atoms, 75 k-points, spin-polarised, 6 steps): 21 s on 4 vCPUs (AMD EPYC).", "PBEsol+U single point with band energies (12 atoms, 256 k-points, bands at 80 k-points, spin-polarised): 14 s on 16 vCPUs (AMD EPYC).", "PBEsol+U single point with band energies (12 atoms, 256 k-points, bands at 6 k-points, spin-polarised): 24 s on 4 vCPUs (AMD EPYC).", "PBEsol+U DFPT permittivity and Born charges with their ground state (12 atoms, 128 k-points, spin-polarised): 3.2 min on 16 vCPUs (AMD EPYC).", "phonopy, phonon spectrum and thermal properties from given force constants (12 atoms): 18 s on 4 vCPUs (Intel Xeon).", "phonopy, phonon density of states from given force constants (12 atoms): 9 s on 4 vCPUs (Intel Xeon).", "phonopy, phonon dispersion from given force constants (12 atoms): 2 s on 4 vCPUs (Intel Xeon).", "Together these used 35 vCPU-hours."]}}